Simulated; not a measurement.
{"series": "Permittivity and gap: rock-salt MgO with 4 Be for Mg in 16 formula units, with its cations in a quasi-random order, as a (001) film under biaxial strain", "what_changes": "the strain", "about": "These values are gathered from the members' own records, and the series may have further members that aren't given here. A pair of members is compared in the methods that have both. The methods disagree on it if two put it in opposite orders, each by more than any stated margin, and it's otherwise too close to tell if one is within that margin. Signs are counted likewise. A percentage is null where the mean size is within the margin. Agreement between methods doesn't show that they're right.", "quantities": [{"quantity": "1000 over the static permittivity normal to the film", "methods_and_checks": ["DFT in VASP at 0 K, in small ordered cells, from structures that the learned potential PET-MAD proposed. Each functional has its own relaxations. Of the checks against measurements that bear on such cells, r²SCAN+rVV10 passed 2 and missed 2, as the members' records say. It missed the check of changes with doping and alloying. A doped cell is one arrangement in one shape of cell, either of which can decide the sign of a change. Measured films of about Mg₁₃Be₃O₁₆ have a permittivity of 18 (Lee and others), nearly twice MgO's, which this method misses: r²SCAN+rVV10 gives about 9.6, against MgO's 9.5."], "members": [{"member": "−2%", "note": "As the cell repeats, its added Be atoms form endless rows of sites under 4 Å apart. By formal charges, its ions' shifts give a polarisation in µC/cm² of 50.5 in r²SCAN+rVV10, 48.8 in PBEsol and 47.2 in the LDA.", "r²SCAN+rVV10": 84.5, "PBEsol": 78.8, "LDA": 84.9}, {"member": "−1%", "note": "As the cell repeats, its added Be atoms form endless rows of sites under 4 Å apart. By formal charges, its ions' shifts give a polarisation in µC/cm² of 51.1 in r²SCAN+rVV10, 49.7 in PBEsol and 48.5 in the LDA.", "r²SCAN+rVV10": 92.9, "PBEsol": 86.9, "LDA": 92.8}, {"member": "0%", "note": "As the cell repeats, its added Be atoms form endless rows of sites under 4 Å apart. By formal charges, its ions' shifts give a polarisation in µC/cm² of 51.8 in r²SCAN+rVV10, 50.6 in PBEsol and 49.7 in the LDA.", "r²SCAN+rVV10": 100.8, "PBEsol": 94.7, "LDA": 100.0}, {"member": "+1%", "note": "As the cell repeats, its added Be atoms form endless rows of sites under 4 Å apart. By formal charges, its ions' shifts give a polarisation in µC/cm² of 52.5 in r²SCAN+rVV10, 51.4 in PBEsol and 50.8 in the LDA.", "r²SCAN+rVV10": 108.1, "PBEsol": 101.8, "LDA": 106.7}, {"member": "+2%", "note": "As the cell repeats, its added Be atoms form endless rows of sites under 4 Å apart. By formal charges, its ions' shifts give a polarisation in µC/cm² of 53.3 in r²SCAN+rVV10, 52.4 in PBEsol and 51.9 in the LDA.", "r²SCAN+rVV10": 114.7, "PBEsol": 108.2, "LDA": 112.6}], "agreement": {"margin": 0.8, "all methods": {"on_each_member's_sign": {"agree": 5, "disagree": 0}, "on_each_pair's_order": {"agree": 10, "disagree": 0}}, "PBEsol against r²SCAN+rVV10": {"on_each_member's_sign": {"agree": 5, "disagree": 0}, "on_each_pair's_order": {"agree": 10, "disagree": 0}, "mean_difference": -6.12, "mean_absolute_difference_as_percent_of_the_mean_size": 6.1, "mean_absolute_difference_in_changes_between_members_as_percent_of_their_mean_size": 2.5}, "LDA against r²SCAN+rVV10": {"on_each_member's_sign": {"agree": 5, "disagree": 0}, "on_each_pair's_order": {"agree": 10, "disagree": 0}, "mean_difference": -0.8, "mean_absolute_difference_as_percent_of_the_mean_size": 1.0, "mean_absolute_difference_in_changes_between_members_as_percent_of_their_mean_size": 8.3}}}, {"quantity": "1000 over the mean static permittivity", "methods_and_checks": ["DFT in VASP at 0 K, in small ordered cells, from structures that the learned potential PET-MAD proposed. Each functional has its own relaxations. Of the checks against measurements that bear on such cells, r²SCAN+rVV10 passed 2 and missed 2, as the members' records say. It missed the check of changes with doping and alloying. A doped cell is one arrangement in one shape of cell, either of which can decide the sign of a change. Measured films of about Mg₁₃Be₃O₁₆ have a permittivity of 18 (Lee and others), nearly twice MgO's, which this method misses: r²SCAN+rVV10 gives about 9.6, against MgO's 9.5."], "members": [{"member": "−2%", "note": "As the cell repeats, its added Be atoms form endless rows of sites under 4 Å apart. By formal charges, its ions' shifts give a polarisation in µC/cm² of 50.5 in r²SCAN+rVV10, 48.8 in PBEsol and 47.2 in the LDA.", "r²SCAN+rVV10": 102.0, "PBEsol": 94.5, "LDA": 97.2}, {"member": "−1%", "note": "As the cell repeats, its added Be atoms form endless rows of sites under 4 Å apart. By formal charges, its ions' shifts give a polarisation in µC/cm² of 51.1 in r²SCAN+rVV10, 49.7 in PBEsol and 48.5 in the LDA.", "r²SCAN+rVV10": 104.0, "PBEsol": 97.3, "LDA": 101.0}, {"member": "0%", "note": "As the cell repeats, its added Be atoms form endless rows of sites under 4 Å apart. By formal charges, its ions' shifts give a polarisation in µC/cm² of 51.8 in r²SCAN+rVV10, 50.6 in PBEsol and 49.7 in the LDA.", "r²SCAN+rVV10": 104.1, "PBEsol": 97.8, "LDA": 102.0}, {"member": "+1%", "note": "As the cell repeats, its added Be atoms form endless rows of sites under 4 Å apart. By formal charges, its ions' shifts give a polarisation in µC/cm² of 52.5 in r²SCAN+rVV10, 51.4 in PBEsol and 50.8 in the LDA.", "r²SCAN+rVV10": 102.2, "PBEsol": 96.2, "LDA": 100.8}, {"member": "+2%", "note": "As the cell repeats, its added Be atoms form endless rows of sites under 4 Å apart. By formal charges, its ions' shifts give a polarisation in µC/cm² of 53.3 in r²SCAN+rVV10, 52.4 in PBEsol and 51.9 in the LDA.", "r²SCAN+rVV10": 98.5, "PBEsol": 92.7, "LDA": 97.7}], "agreement": {"margin": 0.8, "all methods": {"on_each_member's_sign": {"agree": 5, "disagree": 0}, "on_each_pair's_order": {"agree": 6, "disagree": 0, "too_close_to_tell": 4}}, "PBEsol against r²SCAN+rVV10": {"on_each_member's_sign": {"agree": 5, "disagree": 0}, "on_each_pair's_order": {"agree": 8, "disagree": 0, "too_close_to_tell": 2}, "mean_difference": -6.46, "mean_absolute_difference_as_percent_of_the_mean_size": 6.3, "mean_absolute_difference_in_changes_between_members_as_percent_of_their_mean_size": 31.1}, "LDA against r²SCAN+rVV10": {"on_each_member's_sign": {"agree": 5, "disagree": 0}, "on_each_pair's_order": {"agree": 6, "disagree": 0, "too_close_to_tell": 4}, "mean_difference": -2.42, "mean_absolute_difference_as_percent_of_the_mean_size": 2.4, "mean_absolute_difference_in_changes_between_members_as_percent_of_their_mean_size": 72.7}}}, {"quantity": "the permittivity between fields of ±1 MV/cm normal to the film", "methods_and_checks": ["DFT in VASP at 0 K, in small ordered cells, from structures that the learned potential PET-MAD proposed. Each functional has its own relaxations. For such cells it has no check against measurements. A doped cell is one arrangement in one shape of cell, either of which can decide the sign of a change."], "members": [{"member": "−2%", "note": "As the cell repeats, its added Be atoms form endless rows of sites under 4 Å apart.", "r²SCAN+rVV10": 11.8, "PBEsol": 12.7, "LDA": 11.8}, {"member": "−1%", "note": "As the cell repeats, its added Be atoms form endless rows of sites under 4 Å apart.", "r²SCAN+rVV10": 10.8, "PBEsol": 11.5, "LDA": 10.8}, {"member": "0%", "note": "As the cell repeats, its added Be atoms form endless rows of sites under 4 Å apart.", "r²SCAN+rVV10": 9.91, "PBEsol": 10.6, "LDA": 9.98}, {"member": "+1%", "note": "As the cell repeats, its added Be atoms form endless rows of sites under 4 Å apart.", "r²SCAN+rVV10": 9.25, "PBEsol": 9.83, "LDA": 9.37}, {"member": "+2%", "note": "As the cell repeats, its added Be atoms form endless rows of sites under 4 Å apart.", "r²SCAN+rVV10": 8.73, "PBEsol": 9.24, "LDA": 8.88}], "agreement": {"margin": 0.4, "all methods": {"on_each_member's_sign": {"agree": 5, "disagree": 0}, "on_each_pair's_order": {"agree": 10, "disagree": 0}}, "PBEsol against r²SCAN+rVV10": {"on_each_member's_sign": {"agree": 5, "disagree": 0}, "on_each_pair's_order": {"agree": 10, "disagree": 0}, "mean_difference": 0.676, "mean_absolute_difference_as_percent_of_the_mean_size": 6.7, "mean_absolute_difference_in_changes_between_members_as_percent_of_their_mean_size": 11.7}, "LDA against r²SCAN+rVV10": {"on_each_member's_sign": {"agree": 5, "disagree": 0}, "on_each_pair's_order": {"agree": 10, "disagree": 0}, "mean_difference": 0.068, "mean_absolute_difference_as_percent_of_the_mean_size": 0.7, "mean_absolute_difference_in_changes_between_members_as_percent_of_their_mean_size": 5.5}}}, {"quantity": "the gap, in eV", "methods_and_checks": ["DFT in VASP at 0 K, in small ordered cells, from structures that the learned potential PET-MAD proposed. Each functional has its own relaxations, but for the hybrids and any G₀W₀, which are on the r²SCAN+rVV10 structures. Of the checks against measurements that bear on such cells, HSE06 passed 1 and missed none, as the members' records say. A doped cell is one arrangement in one shape of cell, either of which can decide the sign of a change."], "members": [{"member": "−2%", "note": "As the cell repeats, its added Be atoms form endless rows of sites under 4 Å apart.", "r²SCAN+rVV10": 5.67, "PBEsol": 4.64, "LDA": 5.01, "HSE06": 6.65, "dielectric-dependent hybrid": 8.08}, {"member": "−1%", "note": "As the cell repeats, its added Be atoms form endless rows of sites under 4 Å apart.", "r²SCAN+rVV10": 5.59, "PBEsol": 4.57, "LDA": 4.93, "HSE06": 6.57, "dielectric-dependent hybrid": 8.0}, {"member": "0%", "note": "As the cell repeats, its added Be atoms form endless rows of sites under 4 Å apart.", "r²SCAN+rVV10": 5.51, "PBEsol": 4.5, "LDA": 4.85, "HSE06": 6.49, "dielectric-dependent hybrid": 7.9}, {"member": "+1%", "note": "As the cell repeats, its added Be atoms form endless rows of sites under 4 Å apart.", "r²SCAN+rVV10": 5.43, "PBEsol": 4.43, "LDA": 4.77, "HSE06": 6.4, "dielectric-dependent hybrid": 7.81}, {"member": "+2%", "note": "As the cell repeats, its added Be atoms form endless rows of sites under 4 Å apart.", "r²SCAN+rVV10": 5.34, "PBEsol": 4.35, "LDA": 4.69, "HSE06": 6.31, "dielectric-dependent hybrid": 7.71}], "agreement": {"margin": 0.02, "all methods": {"on_each_member's_sign": {"agree": 5, "disagree": 0}, "on_each_pair's_order": {"agree": 10, "disagree": 0}}, "PBEsol against r²SCAN+rVV10": {"on_each_member's_sign": {"agree": 5, "disagree": 0}, "on_each_pair's_order": {"agree": 10, "disagree": 0}, "mean_difference": -1.01, "mean_absolute_difference_as_percent_of_the_mean_size": 18.3, "mean_absolute_difference_in_changes_between_members_as_percent_of_their_mean_size": 12.2}, "LDA against r²SCAN+rVV10": {"on_each_member's_sign": {"agree": 5, "disagree": 0}, "on_each_pair's_order": {"agree": 10, "disagree": 0}, "mean_difference": -0.658, "mean_absolute_difference_as_percent_of_the_mean_size": 11.9, "mean_absolute_difference_in_changes_between_members_as_percent_of_their_mean_size": 2.4}, "HSE06 against r²SCAN+rVV10": {"on_each_member's_sign": {"agree": 5, "disagree": 0}, "on_each_pair's_order": {"agree": 10, "disagree": 0}, "mean_difference": 0.976, "mean_absolute_difference_as_percent_of_the_mean_size": 17.7, "mean_absolute_difference_in_changes_between_members_as_percent_of_their_mean_size": 3.7}, "dielectric-dependent hybrid against r²SCAN+rVV10": {"on_each_member's_sign": {"agree": 5, "disagree": 0}, "on_each_pair's_order": {"agree": 10, "disagree": 0}, "mean_difference": 2.39, "mean_absolute_difference_as_percent_of_the_mean_size": 43.4, "mean_absolute_difference_in_changes_between_members_as_percent_of_their_mean_size": 13.4}}}]}